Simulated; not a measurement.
{"formula": "LaScPt", "space_group": "P4/nmm", "property": "Bader charges", "method": {"name": "r²SCAN, with Bader's analysis of the density", "program": "our DFT code", "known_error": "In our tests on over 100 crystals, our DFT code's and VASP's mean charges of an element differed by 0.01 e in the median, and by about 0.3 e at most, in perchlorates, where our DFT code's match a calculation with all the electrons."}, "notes": ["A Bader charge is not an oxidation state: in a salt it's usually smaller, and in an alloy it also counts how the atoms share the space.", "Our own script averages the atoms' charges, and gives any maximum of the density on a bond between two like atoms of a non-metal or metalloid to those atoms.", "Electrons between the atoms, as in an electride, count as an atom's unless the density has a maximum there.", "The values leave out spin–orbit coupling."], "values": {"mean_charges_e": {"La": 1.13, "Sc": 1.5, "Pt": -2.63}, "mean_basin_volumes_Å3": {"La": 26.4, "Sc": 11.8, "Pt": 36.6}}, "structure": {"origin_choice": 2, "cell": {"a": 4.674, "c": 6.846}, "sites": [["La", "2c", 0.25, 0.25, 0.3778], ["Sc", "2a", 0.75, 0.25, 0], ["Pt", "2c", 0.25, 0.25, 0.7925]], "relaxed_in": "r²SCAN", "starting_structure": "a calculated one from the Alexandria database"}, "ground_state": {"method": "r²SCAN", "program": "our DFT code", "energy_above_hull_meV_per_atom": 0, "magnetic_order": "none"}, "notes_on_the_results": {"notes": ["The remaining notes are on the crystal's structure and ground state.", "The crystal's relaxation began in space group C2/m with 6 atoms in the primitive cell, and ended within 0.03 Å of the higher symmetry of space group P4/nmm."]}, "run_times": {"this_property": ["Our DFT code, r²SCAN single point with Bader charges (6 atoms, 576 k-points): 37 s on 4 vCPUs (AMD EPYC)."]}}